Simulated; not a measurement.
{"formula": "BaCr10S16", "space_group": "P-1", "property": "a calculation that gave no result", "of": {"calculation": "a slab", "settings": {"faces": 3, "most_electrons": 3000, "hybrid_electrons": 1650, "states": true, "thickness": 12, "hybrid": true}, "face": "(0 3 4)", "cut": "1 of 2"}, "method": {"name": "a slab, for the crystal as relaxed in r²SCAN", "program": "dft"}, "notes": ["The remaining notes are on the crystal's structure and ground state.", "r²SCAN can choose the wrong magnetic order, or give one to a crystal that really has none."], "caution": "The crystal's structure or ground state is in some doubt; see the notes after the results.", "structure": {"cell": {"a": 6.909, "b": 9.1, "c": 9.274, "alpha": 71.96, "beta": 68.11, "gamma": 79.05}, "sites": [["Ba", "1a", 0, 0, 0], ["Cr", "1b", 0, 0, 0.5], ["Cr", "1f", 0.5, 0, 0.5], ["Cr", "2i", 0.1604, 0.3161, 0.5208], ["Cr", "2i", 0.1836, 0.5863, 0.8383], ["Cr", "2i", 0.3161, 0.4087, 0.1622], ["Cr", "2i", 0.3405, 0.6829, 0.4775], ["S", "2i", 0.0406, 0.5226, 0.6581], ["S", "2i", 0.1297, 0.8296, 0.325], ["S", "2i", 0.1585, 0.335, 0.0121], ["S", "2i", 0.2104, 0.8479, 0.6554], ["S", "2i", 0.2892, 0.1521, 0.3458], ["S", "2i", 0.338, 0.662, 0.9891], ["S", "2i", 0.3692, 0.1705, 0.675], ["S", "2i", 0.46, 0.4778, 0.3417]], "relaxed_in": "r²SCAN", "starting_structure": "a calculated one from the Materials Project"}, "ground_state": {"method": "r²SCAN", "program": "dft", "energy_above_hull_meV_per_atom": 0, "magnetic_order": "ferrimagnetic"}, "notes_on_the_results": {"notes": ["The slab of (0 3 4) gave no values. A run needed more time or memory than it was given.", "The remaining notes are on the crystal's structure and ground state.", "Its opposed Cr moments are equal, as in an antiferromagnet, and it counts as ferrimagnetic only because no symmetry relates their sites.", "In its magnetic order, a distortion shifts atoms by up to 0.06 Å, which is averaged out in the structure that is given.", "Without a U, the gap in r²SCAN of a compound with moments on an open d shell can be several times too narrow."]}, "run_times": {"this_calculation": ["The learned potential PET-OMat, first guess at the structure, which DFT may not use (27 atoms): 10 s on 4 vCPUs (AMD EPYC).", "The learned potential PET-OMat, screening and relaxations of candidate slabs, 7 runs: from 10 s (at most 96 atoms) to 3.3 min (at most 200 atoms, 1 face) on 16 vCPUs, summing to 12 min.", "r²SCAN single point, 26 runs (spin-polarised): from 20 s (27 atoms, 3×3×3 k-mesh) to 13 min (27 atoms, 480 k-points) on 16 vCPUs, summing to 91 min.", "r²SCAN single point, 2 runs (243 atoms, 3 k-points, spin-polarised, cell with vacuum): 7.2 to 7.3 min each on 32 vCPUs (AMD EPYC).", "r²SCAN single point, out of memory, 2 runs (243 atoms, 16 k-points, spin-polarised, cell with vacuum): 24 to 25 s each on 16 vCPUs (AMD EPYC).", "r²SCAN relaxation in a fixed cell, 2 runs (spin-polarised, cell with vacuum, 5 steps): 62 s (54 atoms, 6 k-points) and 3.2 min (81 atoms, 12 k-points) on 16 vCPUs (AMD EPYC).", "r²SCAN single point with band energies, 2 runs (spin-polarised): 18 s (27 atoms, 18 k-points, bands at 1 k-point) and 4.9 min (81 atoms, 20 k-points, bands at 17 k-points, cell with vacuum) on 16 vCPUs (AMD EPYC).", "HSE06 single point with band energies (27 atoms, 18 k-points, bands at 5 k-points, spin-polarised): 71 s on 32 vCPUs (AMD EPYC).", "HSE06 single point (54 atoms, 6 k-points, spin-polarised, cell with vacuum): 7.2 min on 16 vCPUs (AMD EPYC).", "Together these used 40 vCPU-hours."]}}